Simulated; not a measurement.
{"series": "Al adatoms on α-quartz SiO₂(0001), with different endings", "what_changes": "the surface's ending", "about": "These values are gathered from the members' own records, and the series may have further members that aren't given here. A pair of members is compared in the methods that have both. The methods disagree on it if two put it in opposite orders, each by more than any stated margin, and it's otherwise too close to tell if one is within that margin. Signs are counted likewise. A percentage is null where the mean size is within the margin. Agreement between methods doesn't show that they're right.", "quantities": [{"quantity": "adsorption energy, in eV", "methods_and_checks": ["Plane-wave PAW in the DFT code. Sites and paths were searched on a learned potential that was corrected to each member's first method, and were converged in every semilocal one, while any hybrid's values are single points. An adsorption energy is from the clean slab and the free atom, and is negative where the atom binds. Against 26 measured adsorption energies of metal atoms, nearly all on metals, r²SCAN+rVV10's median error is 26% (0.53 eV; always guessing the measured median gives 15%), and it binds too strongly in 21. That misses our mark of 10%."], "members": [{"member": "bare α-quartz SiO₂(0001), closed by siloxane bridges", "note": "Its own record lists a doubt.", "r²SCAN+rVV10": -0.234, "rev-vdW-DF2": -0.25, "PBEsol": -0.166, "HSE06+D3(BJ)": -0.399}, {"member": "α-quartz SiO₂(0001) with 9.7 geminal silanols per nm²", "note": "Its own record lists a doubt, and the adatom is only metastable on the surface. The search's lowest site has opened a bond of the surface's caps. A separate start, with the atom inside one of the surface's bonds to H, ended with one O–H bond open, 0.53 eV lower in r²SCAN+rVV10. So any barriers are those of a metastable adatom, and the barrier to that reaction wasn't calculated. Any adsorption energy in this series is that of the opened structure.", "r²SCAN+rVV10": -3.235, "rev-vdW-DF2": -2.835, "PBEsol": -2.832}], "agreement": {"margin": 0.02, "all methods": {"on_each_member's_sign": {"agree": 2, "disagree": 0}, "on_each_pair's_order": {"agree": 1, "disagree": 0}}, "rev-vdW-DF2 against r²SCAN+rVV10": {"on_each_member's_sign": {"agree": 2, "disagree": 0}, "on_each_pair's_order": {"agree": 1, "disagree": 0}, "mean_difference": 0.192, "mean_absolute_difference_as_percent_of_the_mean_size": 12.0, "mean_absolute_difference_in_changes_between_members_as_percent_of_their_mean_size": 13.9}, "PBEsol against r²SCAN+rVV10": {"on_each_member's_sign": {"agree": 2, "disagree": 0}, "on_each_pair's_order": {"agree": 1, "disagree": 0}, "mean_difference": 0.236, "mean_absolute_difference_as_percent_of_the_mean_size": 13.6, "mean_absolute_difference_in_changes_between_members_as_percent_of_their_mean_size": 11.2}}}]}